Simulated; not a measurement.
{"series": "XPS lines: F on the dangling bonds in a stack of HfO₂/SiO₂ on Si₀.₇₅Ge₀.₂₅(001)", "what_changes": "the site. The atom with the hole differs too, as each member says", "about": "These values are gathered from the members' own records, and the series may have further members that aren't given here. A pair of members is compared in the methods that have both. The methods disagree on it if two put it in opposite orders, each by more than any stated margin, and it's otherwise too close to tell if one is within that margin. Signs are counted likewise. A percentage is null where the mean size is within the margin. Agreement between methods doesn't show that they're right.", "quantities": [{"quantity": "the added atom's F 1s binding energy from the valence edge of Si₀.₇₅Ge₀.₂₅, in eV, with the defect in charge 0", "methods_and_checks": ["XPS binding energies by ΔSCF in VASP 6.6.1, with plane waves to 420 eV and PAW potentials, in the screened hybrid HSE06, the meta-GGA r²SCAN and the GGA PBEsol, each self-consistent. A binding energy is the total energy with one core electron taken from one atom, less the ground state's, with the atoms held. The valence electrons relax about the hole. The hole is spherical and has no spin, and the other core electrons are frozen, so there are no multiplets, spin–orbit splittings, satellites or widths. The structures were relaxed beforehand in our DFT code's HSE06. The runs have the one k-point (¼, ¼, ¼). The electron leaves the cell, and the hole's periodic images are removed by this study's own solution of Komsa and Pasquarello's model, with the layers' calculated optical permittivities. That leaves a lone hole at its nearest interface, with the thick layer on each side going on for ever, and with any layer of under 8.5 Å between them as it is. No layer has free carriers. The defect has the lowest form that a search found near its site, from starts that were built by rule or proposed by learned potentials. It's named as it was built, and its bonds show what it became. Only a few of the added and near atoms have a hole. Most near ones were picked for a bond to an added atom or for the largest change of their potential in our DFT code, so they aren't typical. Each charge has the spin that a search for lower electronic states found in our DFT code, and keeps it with the hole. Of the charges that stayed at the defect, those given are up to three that HSE06 has lowest as the Fermi level crosses the gap of Si₀.₇₅Ge₀.₂₅, with the one at its top, and the neutral one of a bare O vacancy. None under −4 was tried, and those over +4 only for some impurities and added protons. The defect's own images are removed by that model too, with static permittivities, and its cell is lined up with the clean stack at the far atoms. Each binding energy is calculated as a difference from the same line in a gas, and put on an absolute scale by the measured F 1s at 694.23 eV in HF (as given in Huang, J. Chem. Theory Comput., 20, 7990, 2024). A shift uses no measured value. The valence edge of Si₀.₇₅Ge₀.₂₅ is its bulk's, at the layer's middle in the clean stack, in each functional's own bands, and a crystal's includes spin–orbit coupling. Its distance from this cell's last filled level is our DFT code's, with r²SCAN's for PBEsol. A measurement from the Fermi level is higher by that level's height over the edge. Against measurements, this study's HSE06 values (r²SCAN's at metals) were off on average by 0.32 eV (28.4%) in 55 shifts of atoms at interfaces or defects (with the right sign in 50 of the 51 of 0.3 eV or more), 0.33 eV (12.1%) in 16 shifts between layers (with the right sign in 16 of the 16 of 0.3 eV or more) and 0.42 eV (42% of a typical shift of 1 eV) in 38 lines counted from another element's or from a metal's Fermi level. Our marks are 25% with nine right signs in ten for each of the first two groups, and 0.5 eV for the third. By those, the first misses. Without GeO₂'s values, whose miss led us to change Ge's PAW file, the first group was 0.29 eV (26.6%) off, and the first misses. 49 more measured values have no calculated one. A measured peak's assignment to a bonding is itself often inferred, and some were measured on another shell, as Ga's and Ge's 3d. As a test of the frozen core, HSE06's shifts between gas molecules were set against all-electron ΔSCF in PySCF: F 1s was, on average over 9 shifts, 0.05 eV (3%) off, mostly too large. Each value is one atom's, in one small model, and atoms of one bonding differ by a few tenths of an eV in a glass. The core is frozen but for the hole."], "members": [{"member": "a dangling bond on Si, backed by one Ge, one O and one Si, with F (built at H102), 0.2 Å into the Si₀.₇₅Ge₀.₂₅ from interface 1: F290, added, with bonds to one Si", "HSE06": 685.36, "r²SCAN": 685.72, "PBEsol": 685.77}, {"member": "a dangling bond on Si, backed by two Ge and one Si, with F (built at H116), at interface 4: F290, added, with bonds to one Si", "HSE06": 685.4, "r²SCAN": 685.75, "PBEsol": 685.81}], "agreement": {"margin": 0.1, "all methods": {"on_each_member's_sign": {"agree": 2, "disagree": 0}, "on_each_pair's_order": {"agree": 0, "disagree": 0, "too_close_to_tell": 1}}, "r²SCAN against HSE06": {"on_each_member's_sign": {"agree": 2, "disagree": 0}, "on_each_pair's_order": {"agree": 0, "disagree": 0, "too_close_to_tell": 1}, "mean_difference": 0.355, "mean_absolute_difference_as_percent_of_the_mean_size": 0.1, "mean_absolute_difference_in_changes_between_members_as_percent_of_their_mean_size": null}, "PBEsol against HSE06": {"on_each_member's_sign": {"agree": 2, "disagree": 0}, "on_each_pair's_order": {"agree": 0, "disagree": 0, "too_close_to_tell": 1}, "mean_difference": 0.41, "mean_absolute_difference_as_percent_of_the_mean_size": 0.1, "mean_absolute_difference_in_changes_between_members_as_percent_of_their_mean_size": null}}}, {"quantity": "the change that the defect makes in an atom's O 1s binding energy, in eV, with the defect in charge 0", "methods_and_checks": ["XPS binding energies by ΔSCF in VASP 6.6.1, with plane waves to 420 eV and PAW potentials, in the screened hybrid HSE06, the meta-GGA r²SCAN and the GGA PBEsol, each self-consistent. A binding energy is the total energy with one core electron taken from one atom, less the ground state's, with the atoms held. The valence electrons relax about the hole. The hole is spherical and has no spin, and the other core electrons are frozen, so there are no multiplets, spin–orbit splittings, satellites or widths. The structures were relaxed beforehand in our DFT code's HSE06. The runs have the one k-point (¼, ¼, ¼). The electron leaves the cell, and the hole's periodic images are removed by this study's own solution of Komsa and Pasquarello's model, with the layers' calculated optical permittivities. That leaves a lone hole at its nearest interface, with the thick layer on each side going on for ever, and with any layer of under 8.5 Å between them as it is. No layer has free carriers. The defect has the lowest form that a search found near its site, from starts that were built by rule or proposed by learned potentials. It's named as it was built, and its bonds show what it became. Only a few of the added and near atoms have a hole. Most near ones were picked for a bond to an added atom or for the largest change of their potential in our DFT code, so they aren't typical. Each charge has the spin that a search for lower electronic states found in our DFT code, and keeps it with the hole. Of the charges that stayed at the defect, those given are up to three that HSE06 has lowest as the Fermi level crosses the gap of Si₀.₇₅Ge₀.₂₅, with the one at its top, and the neutral one of a bare O vacancy. None under −4 was tried, and those over +4 only for some impurities and added protons. The defect's own images are removed by that model too, with static permittivities, and its cell is lined up with the clean stack at the far atoms. Each binding energy is calculated as a difference from the same line in a gas, and put on an absolute scale by the measured O 1s at 539.9 eV in H₂O (as given in Huang, J. Chem. Theory Comput., 20, 7990, 2024). A shift uses no measured value. The valence edge of Si₀.₇₅Ge₀.₂₅ is its bulk's, at the layer's middle in the clean stack, in each functional's own bands, and a crystal's includes spin–orbit coupling. Its distance from this cell's last filled level is our DFT code's, with r²SCAN's for PBEsol. A measurement from the Fermi level is higher by that level's height over the edge. Against measurements, this study's HSE06 values (r²SCAN's at metals) were off on average by 0.32 eV (28.4%) in 55 shifts of atoms at interfaces or defects (with the right sign in 50 of the 51 of 0.3 eV or more), 0.33 eV (12.1%) in 16 shifts between layers (with the right sign in 16 of the 16 of 0.3 eV or more) and 0.42 eV (42% of a typical shift of 1 eV) in 38 lines counted from another element's or from a metal's Fermi level. Our marks are 25% with nine right signs in ten for each of the first two groups, and 0.5 eV for the third. By those, the first misses. Without GeO₂'s values, whose miss led us to change Ge's PAW file, the first group was 0.29 eV (26.6%) off, and the first misses. 49 more measured values have no calculated one. A measured peak's assignment to a bonding is itself often inferred, and some were measured on another shell, as Ga's and Ge's 3d. Of the shifts in the first two groups, O's 12 were 0.50 eV (32.1%) off. As a test of the frozen core, HSE06's shifts between gas molecules were set against all-electron ΔSCF in PySCF: O 1s was, on average over 15 shifts, 0.02 eV (1%) off. Each value is one atom's, in one small model, and atoms of one bonding differ by a few tenths of an eV in a glass. The core is frozen but for the hole."], "members": [{"member": "a dangling bond on Si, backed by one Ge, one O and one Si, with F (built at H102), 0.2 Å into the Si₀.₇₅Ge₀.₂₅ from interface 1: O97, 2.1 Å from the defect's centre, with bonds to two Si", "HSE06": 0.18, "r²SCAN": 0.17, "PBEsol": 0.16}, {"member": "a dangling bond on Si, backed by two Ge and one Si, with F (built at H116), at interface 4: O276, 3.2 Å from the defect's centre, with bonds to two Si", "HSE06": -0.06, "r²SCAN": -0.04, "PBEsol": -0.05}], "agreement": {"margin": 0.1, "all methods": {"on_each_member's_sign": {"agree": 1, "disagree": 0, "too_close_to_tell": 1}, "on_each_pair's_order": {"agree": 1, "disagree": 0}}, "r²SCAN against HSE06": {"on_each_member's_sign": {"agree": 1, "disagree": 0, "too_close_to_tell": 1}, "on_each_pair's_order": {"agree": 1, "disagree": 0}, "mean_difference": 0.005, "mean_absolute_difference_as_percent_of_the_mean_size": 12.5, "mean_absolute_difference_in_changes_between_members_as_percent_of_their_mean_size": 12.5}, "PBEsol against HSE06": {"on_each_member's_sign": {"agree": 1, "disagree": 0, "too_close_to_tell": 1}, "on_each_pair's_order": {"agree": 1, "disagree": 0}, "mean_difference": -0.005, "mean_absolute_difference_as_percent_of_the_mean_size": 12.5, "mean_absolute_difference_in_changes_between_members_as_percent_of_their_mean_size": 12.5}}}, {"quantity": "the change that the defect makes in an atom's Si 2p binding energy, in eV, with the defect in charge 0", "methods_and_checks": ["XPS binding energies by ΔSCF in VASP 6.6.1, with plane waves to 420 eV and PAW potentials, in the screened hybrid HSE06, the meta-GGA r²SCAN and the GGA PBEsol, each self-consistent. A binding energy is the total energy with one core electron taken from one atom, less the ground state's, with the atoms held. The valence electrons relax about the hole. The hole is spherical and has no spin, and the other core electrons are frozen, so there are no multiplets, spin–orbit splittings, satellites or widths. The structures were relaxed beforehand in our DFT code's HSE06. The runs have the one k-point (¼, ¼, ¼). The electron leaves the cell, and the hole's periodic images are removed by this study's own solution of Komsa and Pasquarello's model, with the layers' calculated optical permittivities. That leaves a lone hole at its nearest interface, with the thick layer on each side going on for ever, and with any layer of under 8.5 Å between them as it is. No layer has free carriers. The defect has the lowest form that a search found near its site, from starts that were built by rule or proposed by learned potentials. It's named as it was built, and its bonds show what it became. Only a few of the added and near atoms have a hole. Most near ones were picked for a bond to an added atom or for the largest change of their potential in our DFT code, so they aren't typical. Each charge has the spin that a search for lower electronic states found in our DFT code, and keeps it with the hole. Of the charges that stayed at the defect, those given are up to three that HSE06 has lowest as the Fermi level crosses the gap of Si₀.₇₅Ge₀.₂₅, with the one at its top, and the neutral one of a bare O vacancy. None under −4 was tried, and those over +4 only for some impurities and added protons. The defect's own images are removed by that model too, with static permittivities, and its cell is lined up with the clean stack at the far atoms. Each binding energy is calculated as a difference from the same line in a gas, and put on an absolute scale by the measured Si 2p at 107.3 eV in SiH₄ (as given in Ozaki, arXiv:1607.05544, 2016). A shift uses no measured value. The valence edge of Si₀.₇₅Ge₀.₂₅ is its bulk's, at the layer's middle in the clean stack, in each functional's own bands, and a crystal's includes spin–orbit coupling. Its distance from this cell's last filled level is our DFT code's, with r²SCAN's for PBEsol. A measurement from the Fermi level is higher by that level's height over the edge. Against measurements, this study's HSE06 values (r²SCAN's at metals) were off on average by 0.32 eV (28.4%) in 55 shifts of atoms at interfaces or defects (with the right sign in 50 of the 51 of 0.3 eV or more), 0.33 eV (12.1%) in 16 shifts between layers (with the right sign in 16 of the 16 of 0.3 eV or more) and 0.42 eV (42% of a typical shift of 1 eV) in 38 lines counted from another element's or from a metal's Fermi level. Our marks are 25% with nine right signs in ten for each of the first two groups, and 0.5 eV for the third. By those, the first misses. Without GeO₂'s values, whose miss led us to change Ge's PAW file, the first group was 0.29 eV (26.6%) off, and the first misses. 49 more measured values have no calculated one. A measured peak's assignment to a bonding is itself often inferred, and some were measured on another shell, as Ga's and Ge's 3d. Of the shifts in the first two groups, Si's 36 were 0.20 eV (10.8%) off. As a test of the frozen core, HSE06's shifts between gas molecules were set against all-electron ΔSCF in PySCF: Si 2p was, on average over 5 shifts, 0.26 eV (12%) too large. Each value is one atom's, in one small model, and atoms of one bonding differ by a few tenths of an eV in a glass. The core is frozen but for the hole."], "members": [{"member": "a dangling bond on Si, backed by one Ge, one O and one Si, with F (built at H102), 0.2 Å into the Si₀.₇₅Ge₀.₂₅ from interface 1: Si91, bonded to the added F, with bonds to one F, one Ge, one O and one Si", "HSE06": 0.94, "r²SCAN": 0.92, "PBEsol": 0.85}, {"member": "a dangling bond on Si, backed by two Ge and one Si, with F (built at H116), at interface 4: Si6, bonded to the added F, with bonds to two Ge, one F and one Si", "HSE06": 1.07, "r²SCAN": 1.06, "PBEsol": 0.99}], "agreement": {"margin": 0.1, "all methods": {"on_each_member's_sign": {"agree": 2, "disagree": 0}, "on_each_pair's_order": {"agree": 1, "disagree": 0}}, "r²SCAN against HSE06": {"on_each_member's_sign": {"agree": 2, "disagree": 0}, "on_each_pair's_order": {"agree": 1, "disagree": 0}, "mean_difference": -0.015, "mean_absolute_difference_as_percent_of_the_mean_size": 1.5, "mean_absolute_difference_in_changes_between_members_as_percent_of_their_mean_size": 7.7}, "PBEsol against HSE06": {"on_each_member's_sign": {"agree": 2, "disagree": 0}, "on_each_pair's_order": {"agree": 1, "disagree": 0}, "mean_difference": -0.085, "mean_absolute_difference_as_percent_of_the_mean_size": 8.5, "mean_absolute_difference_in_changes_between_members_as_percent_of_their_mean_size": 7.7}}}]}